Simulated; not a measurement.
{"step": "Rh(acac)(CO)2* → Rh(CO)2* + acac*", "covered_by": "B*, 37 in the cell, or 23.5 a nm²", "abbreviations": {"acac": "acetylacetonate, C5H7O2"}, "face": "Rh(111)", "about": "Part of a network of reactions for the thermal atomic layer deposition of Rh on itself. The slab was cut from the crystal at rev-vdW-DF2's lattice (a = 3.811 Å), and is 6.6 Å thick, with its lowest 50% of atoms held. In rev-vdW-DF2's tests of this slab with Cl, CO and an adatom, a finer k-mesh than the energies' moved an energy of adsorption by up to 0.01 eV (0.6%), a wider cell (where the site was the same) by 0.04 eV (2.1%), and more held layers by 0.06 eV (3.0%), where the percentages are of those energies' mean size. The clean slab has no moment in rev-vdW-DF2, but r²SCAN+rVV10 has a magnetic state that is 3 meV an atom lower, which isn't used.", "method": "Plane-wave PAW DFT in our DFT code. rev-vdW-DF2 made the structures and vibrations, from starts that learned potentials proposed, and r²SCAN+rVV10, optB88-vdW and RPBE are single points on those structures. optB88-vdW is close kin to rev-vdW-DF2, so their agreement shows little. RPBE has no dispersion, so it binds large fragments too weakly, to the slab and to each other. A star marks what is adsorbed. Energies are electronic, with no zero-point energy unless they say so. PET-MAD ran with D3 dispersion. The slab is Rh100, with its lowest 50 atoms held, in a cell of 1.57 nm² by 25 Å, with a dipole correction. Its k-mesh is 2×2 shifted for structures and 3×3 for energies, which are extrapolated from a Gaussian smearing of 0.2 eV. Each energy had a search for lower electronic states. rev-vdW-DF2's also tested for a magnet, and the other methods have spin only where it found one. In a bond or a structure the slab's atoms are marked (s) and the layer's (l), and z is from the slab's highest atom under the layer alone. Atoms count as bonded within 1.22 times the sum of their covalent radii plus 0.1 Å, and hollows of different stacking aren't told apart. Wavenumbers are with the slab held still, so by the reduced mass the stretch of a bond to one of its atoms is too low, by up to about half where that atom is much the lighter. The layer is held still too, so the stretch of a heavy atom's bond to one of its light atoms can be several times too low. The layer serves as the surface. Its atoms stay near their places in the lowest arrangement found in which all touch the slab, and none of the slab's moves by over about 1.8 Å. Each energy is taken against that layer alone. Whatever the equation names is added to the whole layer. Whether such a layer would form, or last at a process's temperature, isn't tested here. Each reactant and product is at its lowest found, in a cell of its own with the whole layer.", "the_layer_alone_in_rev-vdW-DF2": {"copies_by_their_bonds": {"B to 3 Rh": 19, "B to 2 Rh": 11, "B to 1 Rh": 7}, "contacts_of_bonding_length_between_copies": {"B–B": 61}}, "search": "The learned potential PET-MAD began 64 scans, and refined the lowest. DFT tried 2 of its lowest paths, and a lower one may exist. Moves between sites are taken to be faster than the step.", "known_errors": ["Against 15 barriers of small molecules on Ru, Rh, Ir and NiAl, derived from measurements (three are those of functionals that match molecular beams, one of them RPBE), the mean absolute error was 0.41 eV (46% of the mean size) in rev-vdW-DF2, 0.50 (55%) in r²SCAN+rVV10, 0.35 (39%) in optB88-vdW and 0.16 (18%) in RPBE. On average rev-vdW-DF2 put the 7 from the gas 0.56 eV (77%) too low, the 5 splittings on the surface 0.29 eV (31%) too low and the 3 recombinations 0.28 eV (22%) too high. In rev-vdW-DF2, 29 differences between them of over 0.2 eV (0.87 on average) were 58% off, and 86% had the right sign. So rev-vdW-DF2 missed our pass mark (0.2 eV and 25%, with differences under 50% off and 85% right in sign). RPBE met it. Trends between faces are barely tested. No measured case had a halogen, a precursor or a large ligand, or was on Mo or a silicide.", "In all 26 whole reactions that were checked against tabulated enthalpies (of metal halides, carbonyls and RuO₄), all four methods put the way from the gaseous precursor to the film too far uphill, by a mean 1.6 to 1.9 eV a molecule (47% to 57% of the mean size). Their spread doesn't show this error, and how it's shared among the steps is unknown.", "That check is of clean faces. Among spectators only two values were checked, water's binding among O on Ru and CO's barrier to burning among O on Rh (with 0.44 of a layer, against the measured 0.5), and the mean absolute error was 0.18 eV (20% of the mean size) in rev-vdW-DF2, 0.33 (37%) in r²SCAN+rVV10, 0.18 (21%) in optB88-vdW and 0.27 (30%) in RPBE. These are too few for a pass.", "A lower arrangement may exist. A fragment that is no step's reactant has seldom had such a start.", "Of 161 random states and tops on covered faces, a search twice as long from another seed found one lower by over 0.1 eV for 29 (18%), by 1.12 eV at most, and only a higher one for 25. It found one for 1 of the 2 that had none.", "In 14 random cases with no spin in the narrower cells, VASP's r²SCAN+rVV10 gave the saddles' heights over their two ends within 0.008 eV of this program's on average (1.0% of their mean size), and 0.04 eV at worst."], "outcome": "The top is a saddle that was converged on DFT's forces, with a negative curvature along its mode. DFT relaxations from its two sides gave the structures before and after it. Those could stop at 0.05 eV/Å, so either may be a shelf and no true minimum.", "top_above_the_reactants_eV": {"covered": {"rev-vdW-DF2": 2.13, "r²SCAN+rVV10": 2.32, "optB88-vdW": 1.93, "RPBE": 1.88, "range": "0.44 eV, 21% of their mean size (0.39 eV without RPBE)"}, "clean": {"rev-vdW-DF2": 0.96, "r²SCAN+rVV10": 0.95, "optB88-vdW": 0.98, "RPBE": 0.9}}, "top_above_the_free_molecule_eV": {"covered": {"rev-vdW-DF2": -1.67, "r²SCAN+rVV10": -1.71, "optB88-vdW": -1.73, "RPBE": 0.5, "range": "2.23 eV, 159% of their mean size (0.06 eV without RPBE)", "signs": "differ, but only by RPBE's"}, "clean": {"rev-vdW-DF2": -2.31, "r²SCAN+rVV10": -2.99, "optB88-vdW": -2.29, "RPBE": 0.23}}, "rise_of_the_top_from_the_clean_face_eV": {"rev-vdW-DF2": 0.65, "r²SCAN+rVV10": 1.29, "optB88-vdW": 0.56, "RPBE": 0.27, "range": "1.02 eV, 147% of their mean size (0.73 eV without RPBE)", "signs": "agree"}, "rates": {"about": "By transition-state theory, at kT/h over the highest in free energy of the top and the two sides, with no tunnelling, diffusion or count of equivalent paths. Where two fragments meet, a constant is per site, and is to be multiplied by both coverages. The adsorbate's atoms vibrate harmonically on a rigid slab, with imaginary modes and those under 50 cm⁻¹ raised to that, which understates the entropy of what is loosely bound. They leave out the layer's own vibrations and the entropy of its arrangements. The products apart have no energy here, so no rise to them is counted.", "°C": [200, 300, 400], "forward": {"rev-vdW-DF2_zero_point_change_to_the_top_eV": -0.03, "rev-vdW-DF2_prefactor_over_the_top_at_300_°C_per_s": "7.1e+12", "log10_rate_constant_per_s": {"rev-vdW-DF2": [-9.6, -5.7, -2.9], "r²SCAN+rVV10": [-11.7, -7.3, -4.3], "optB88-vdW": [-7.4, -3.9, -1.3], "RPBE": [-6.9, -3.4, -1.0], "range": [4.8, 3.9, 3.3], "range_without_RPBE": [4.3, 3.4, 3.0]}}, "from_the_gas": {"about": "Of an ideal gas that is trapped at every collision, and then either leaves or takes this step, on 15 sites a nm².", "collisions_per_site_and_s_at_10_Pa": [5000.0, 4600.0, 4200.0], "log10_chance_per_collision": {"rev-vdW-DF2": [0.0, 0.0, 0.0], "r²SCAN+rVV10": [0.0, 0.0, 0.0], "optB88-vdW": [0.0, 0.0, 0.0], "RPBE": [-14.5, -13.5, -12.8], "range": [14.5, 13.5, 12.8], "range_without_RPBE": [0.0, 0.0, 0.0]}}}, "in_rev-vdW-DF2": {"apart": {"Rh(acac)(CO)2*": "Rh to 1 B; C to 1 B (×3); O to 1 B (×2)"}, "along_the_path": {"before": {"eV_against_the_top_on_the_structures_mesh": -0.4, "parting_Rh1–O15_Å": 2.09, "bonded": "C to 1 B (×3); O to 1 B (×2)"}, "top": {"eV_against_the_top_on_the_structures_mesh": 0.0, "parting_Rh1–O15_Å": 2.29, "bonded": "Rh to 1 B; C to 1 B (×3); O to 1 B (×2)"}, "after": {"eV_against_the_top_on_the_structures_mesh": -1.25, "parting_Rh1–O15_Å": 3.2, "bonded": "Rh to 4 B and 2 Rh; C to 1 B (×3); O to 1 B (×2)"}}, "at_the_top": {"bonds_to_the_slab_Å": {"Rh1–B(l)": [2.4], "C6–B(l)": [1.67], "O7–B(l)": [1.41], "C8–B(l)": [1.61], "C10–B(l)": [1.58], "O15–B(l)": [1.39]}, "own_bonds_Å": {"C2–C6": 1.53, "Rh1–O7": 2.31, "C6–O7": 1.48, "C6–C8": 1.58, "C8–C10": 1.58, "C10–C11": 1.51, "Rh1–O15": 2.29, "C10–O15": 1.46, "Rh1–C16": 1.82, "C16–O17": 1.16, "Rh1–C18": 1.88, "C18–O19": 1.15}, "bader_charge_e": -2.73, "bader_charges_e": {"Rh1": 0.6, "C2": 0.03, "C6": -0.02, "O7": -1.26, "C8": -0.53, "C10": -0.15, "C11": 0.03, "O15": -1.29, "C16": 1.0, "O17": -1.11, "C18": 0.99, "O19": -1.1}, "work_function_eV": {"the_layer_alone": 5.3, "with_it": 4.81}, "wavenumbers_cm-1": "7 41 56 69 81 100 119 149 175 201 213 238 259 280 303 350 371 387 420 429 435 492 511 519 544 556 626 691 741 773 838 854 903 924 985 1008 1064 1086 1096 1110 1179 1249 1349 1356 1425 1430 1433 1439 1972 2020 2890 2929 2932 2999 3001 3014 3022", "structure_Å": "Rh1 0.00 0.00 3.21; C2 -3.78 -1.00 4.63; H3 -3.62 -2.09 4.58; H4 -4.81 -0.81 4.97; H5 -3.08 -0.58 5.38; C6 -3.54 -0.35 3.27; O7 -2.16 -0.72 2.87; C8 -3.75 1.21 3.32; H9 -4.34 1.40 4.24; C10 -2.58 2.28 3.40; C11 -2.24 2.73 4.81; H12 -3.13 3.15 5.30; H13 -1.47 3.52 4.78; H14 -1.87 1.89 5.41; O15 -1.35 1.80 2.79; C16 1.64 0.59 3.72; O17 2.63 0.94 4.20; C18 0.08 -1.32 4.55; O19 0.23 -2.17 5.31; B(l) 0.43 1.19 1.17; B(l) -4.49 -1.11 2.12; B(l) -1.97 -1.73 1.91; B(l) -4.69 1.80 2.14; B(l) -3.00 3.34 2.31; B(l) -1.23 2.03 1.43"}}, "notes": ["The two faces' tops are bound in unlike ways, so their difference includes a change of path."], "doubts": ["Some of these results are doubtful; see the notes after them."], "notes_on_the_results": {"doubts": ["Rh(acac)(CO)2* moves an atom of the slab or the layer by 1.36 Å, so it doesn't simply lie on the face as that was cut.", "On a rigid slab the saddle has no imaginary mode, so its lowest one is left out of the rates.", "The top moves an atom of the slab or the layer by 0.84 Å, so it doesn't simply lie on the face as that was cut."]}, "run_times": ["a search for a fragment's layers with the learned potential PET-MAD (137 atoms): 9,647 s on 16 vCPUs (Intel Xeon).", "anneals by molecular dynamics, and relaxations with a learned potential, and not DFT (137 atoms): 132 s on one shared H100.", "relaxations with a learned potential, and not DFT (137 atoms): 2 s on one shared H100.", "rev-vdW-DF2 relaxation of a slab in our DFT code, 5 runs (137 atoms): 223 to 568 s each on 16 vCPUs (AMD EPYC, Intel Xeon).", "rev-vdW-DF2 single point on a slab in our DFT code, with a search for lower electronic states, 4 runs (137 to 156 atoms): 209 to 3,332 s each on 16 vCPUs (AMD EPYC, Intel Xeon).", "a search for a fragment's poses with the learned potential PET-MAD (156 atoms): 4,148 s on 16 vCPUs (Intel Xeon).", "a search for a step's saddles with the learned potential PET-MAD (156 atoms): 9,949 s on 16 vCPUs (Intel Xeon).", "rev-vdW-DF2 search for a saddle and its ends in our DFT code, with the learned potential PET-MAD choosing the steps (156 atoms): 12,086 s on 16 vCPUs (Intel Xeon).", "r²SCAN+rVV10 single point on a slab in our DFT code, with a search for lower electronic states, 2 runs (137 to 156 atoms): 540 to 612 s each on 16 vCPUs (AMD EPYC, Intel Xeon).", "optB88-vdW single point on a slab in our DFT code, with a search for lower electronic states, 2 runs (137 to 156 atoms): 249 to 296 s each on 16 vCPUs (Intel Xeon).", "RPBE single point on a slab in our DFT code, with a search for lower electronic states, 2 runs (137 to 156 atoms): 196 to 227 s each on 16 vCPUs (Intel Xeon).", "rev-vdW-DF2 force constants of an adsorbate by finite differences in our DFT code, 4 runs (156 atoms): 1,346 to 2,251 s each on 16 vCPUs (AMD EPYC, Intel Xeon)."]}